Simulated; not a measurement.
{"formula": "Mg14CdZnO16", "space_group": "Pmmm", "property": "spin–orbit splittings at the band edges", "method": {"name": "r²SCAN with spin–orbit coupling", "program": "dft", "known_error": "In our tests on 11 semiconductors with no atom heavier than tellurium, r²SCAN's split-off energies were typically 5% under the measured ones (in Carrier and Wei, arXiv:cond-mat/0403409), while its gaps are usually too narrow, and its spin splittings have had only one test against measurement (Sakano et al., arXiv:1205.3005)."}, "notes": ["The bands, and so the gap, were made self-consistent with spin–orbit coupling, with no atom moved.", "The crystal has an inversion, which with time reversal keeps every level twofold, so no band's spins are split.", "But for a few atoms, the crystal's cell is nearly 16 copies of a smaller one. The smaller cell's bands and phonon branches are folded into this one's zone, so a gap may be direct, or a state or mode lie at Γ, only by that folding.", "Coordinates of k are in the reciprocal axes of the conventional cell.", "The remaining notes are on the crystal's structure and ground state.", "The gap in r²SCAN is typically 20 to 30% too narrow, by our tests."], "values": {"r²SCAN_gap_without_the_coupling_eV": 3.12, "r²SCAN_gap_with_the_coupling_eV": 3.12, "valence_top_at": "zone-boundary point k = (0.5, 0, 0.5)", "conduction_bottom_at": "Γ", "valence_spin_splitting_meV": 0, "valence_spin_splitting_coefficient_α_eV_Å": 0, "conduction_spin_splitting_meV": 0, "conduction_spin_splitting_coefficient_α_eV_Å": 0}, "structure": {"cell": {"a": 4.261, "b": 8.492, "c": 8.517}, "sites": [["Mg", "1a", 0, 0, 0], ["Mg", "1e", 0, 0.5, 0], ["Mg", "2o", 0.5, 0.2507, 0], ["Mg", "2p", 0.5, 0.2558, 0.5], ["Mg", "2s", 0.5, 0, 0.2448], ["Mg", "2t", 0.5, 0.5, 0.2494], ["Mg", "4u", 0, 0.2529, 0.2471], ["Cd", "1c", 0, 0, 0.5], ["Zn", "1g", 0, 0.5, 0.5], ["O", "1b", 0.5, 0, 0], ["O", "1d", 0.5, 0, 0.5], ["O", "1f", 0.5, 0.5, 0], ["O", "1h", 0.5, 0.5, 0.5], ["O", "2m", 0, 0.2517, 0], ["O", "2n", 0, 0.264, 0.5], ["O", "2q", 0, 0, 0.2352], ["O", "2r", 0, 0.5, 0.2429], ["O", "4v", 0.5, 0.2497, 0.251]], "relaxed_in": "r²SCAN", "starting_structure": "a calculated one from the Alexandria database"}, "ground_state": {"method": "r²SCAN", "program": "dft", "energy_above_hull_meV_per_atom": 37, "magnetic_order": "none"}, "notes_on_the_results": {"notes": ["Without the coupling, neither edge is a threefold level that lies clear of the other bands, so no split-off energy is given."]}, "run_times": {"this_property": ["r²SCAN+SOC single point with band energies (32 atoms, 32 k-points, with a search for the band edges over many further k-points): 36 s on 16 vCPUs (AMD EPYC)."]}}